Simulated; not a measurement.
{"formula": "Ba2MgZrS5", "space_group": "Cmc2_1", "property": "piezoelectric response", "method": {"name": "r²SCAN+rVV10, from the Berry phases and stresses of strained cells, the Born charges and the vibrations at Γ, at 0 K, with the response to a field in r²SCAN", "program": "dft", "known_error": "In our tests of r²SCAN on three crystals like wurtzite, d₃₃ was 2 to 20% from the measured one, and a soft crystal's coefficients, or those whose electrons' and atoms' parts largely cancel, can be much further off."}, "notes": ["The coefficients are the independent ones of one domain, in Voigt's notation, with x along a and y in the plane of a and b. e is for a held strain, and d for a free crystal. Both change sign in the inverted crystal.", "The remaining notes are on the crystal's structure and ground state.", "The gap in r²SCAN+rVV10 is typically 20 to 30% too narrow, by our tests."], "structure": {"cell": {"a": 4.024, "b": 17.643, "c": 12.822}, "sites": [["Ba", "4a", 0, 0.1071, 0], ["Ba", "4a", 0, 0.1303, 0.378], ["Mg", "4a", 0, 0.4456, 0.2342], ["Zr", "4a", 0, 0.212, 0.6677], ["S", "4a", 0, 0.0644, 0.6317], ["S", "4a", 0, 0.283, 0.0366], ["S", "4a", 0, 0.3073, 0.3023], ["S", "4a", 0, 0.3515, 0.684], ["S", "4a", 0, 0.498, 0.9012]], "relaxed_in": "r²SCAN+rVV10", "starting_structure": "a calculated one from the Alexandria database"}, "values": {"largest_longitudinal_e_C_per_m2": 0.52, "largest_longitudinal_d_pC_per_N": 10.4, "largest_shear_d_pC_per_N": 10.4, "size_of_hydrostatic_d_pC_per_N": 5.3, "largest_longitudinal_g_mV_m_per_N": 83.7, "largest_thickness_coupling_k2_percent": 3.3, "largest_shear_thickness_coupling_k2_percent": 1.1, "largest_clamped_film_e31f_C_per_m2": 0.37, "largest_harvesting_figure_GPa": 1.1, "e_C_per_m2": {"e15": 0.19, "e24": 0.06, "e31": -0.1, "e32": 0.2, "e33": 0.52}, "d_pC_per_N": {"d15": 6.2, "d24": 2.3, "d31": -4.3, "d32": -0.8, "d33": 10.4}, "elastic_constants_GPa": {"C11": 105, "C12": 28.0, "C13": 36.0, "C22": 64.5, "C23": 35.8, "C33": 67.9, "C44": 27.3, "C55": 31.1, "C66": 32.9}}, "ground_state": {"method": "r²SCAN+rVV10", "program": "dft", "energy_above_hull_meV_per_atom": 39, "magnetic_order": "none"}, "notes_on_the_results": {"notes": ["The longitudinal e is largest in size along c, at +0.52 C/m². Of that, −0.03 comes from the electrons with the atoms held, and +0.55 from the atoms' shifts.", "A plate's most nearly longitudinal thickness vibration has a coupling k² of up to 3.3%, with the plate's normal along c. Along it, the static permittivity with the cell held is 13.4, and the stiffness against stretching is 68 GPa. A shear thickness vibration's k² is up to 1.1%, with the normal along (x, y, z) = (0.47, 0.00, 0.88). Its motion is along (x, y, z) = (0.79, 0.00, −0.62), with an e of 0.25 C/m² in size and a stiffness at zero field of 25.0 GPa. The static permittivity along that normal is 24.1.", "In a film that its substrate holds in the plane, the transverse coefficient e₃₁,f, which is the charge on its faces for a stretch in the plane, is up to 0.37 C/m² in size, with the film's normal along c. With that normal, e₃₁,f is −0.37 C/m² for a stretch along (x, y, z) = (1.00, 0.00, 0.00), against −0.08 for one across that. Of the −0.37, +0.13 comes from the electrons with the atoms held, and −0.50 from the atoms' shifts. The harvesting figure e₃₁,f²/ε is up to 1.1 GPa, with the normal along c, where the film's relative permittivity is 13.8.", "In size, the largest longitudinal d is 10.4 pC/N, along c. The largest voltage coefficient g of a plate with electrodes on its faces, which is d over the free crystal's permittivity, both along its normal, is 83.7 mV m/N, along c. The largest shear coefficient of any cut is 10.4 pC/N in size, with the field along (x, y, z) = (0.68, 0.00, 0.74), and the shear in a plane that contains the field. The hydrostatic coefficient, which is the polarisation that an equal pressure on all sides gives, is 5.3 pC/N in size. For a field along the polar axis, in whichever sense gives the larger result, the least of the three principal strain coefficients is −4.3 pC/N."]}, "run_times": {"this_property": ["r²SCAN+rVV10 finite-difference Γ-point phonons with their ground state (18 atoms, 81 k-points): 6.3 min on 16 vCPUs (Intel Xeon).", "r²SCAN DFPT permittivity and Born charges with their ground state (18 atoms, 81 k-points, further k-points of its own for the field's response): 51 s on 16 vCPUs (AMD EPYC).", "r²SCAN+rVV10 single point with Berry-phase polarisation, 7 runs (18 atoms, 192 k-points): 26 to 56 s each on 16 vCPUs (Intel Xeon), summing to 4.4 min.", "Together these used 3.1 vCPU-hours."]}}